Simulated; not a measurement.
{"formula": "La3U2O10", "space_group": "P1", "property": "Bader charges", "method": {"name": "r²SCAN+U (U = 1 eV on uranium), with Bader's analysis of the density", "program": "our DFT code", "known_error": "In our tests on over 100 crystals, our DFT code's and VASP's mean charges of an element differed by 0.01 e in the median, and by about 0.3 e at most, in perchlorates, where our DFT code's match a calculation with all the electrons."}, "notes": ["Sites are numbered by element in the order of the structure's list, and are given only where an element's atoms differ by 0.05 e or more.", "A Bader charge is not an oxidation state: in a salt it's usually smaller, and in an alloy it also counts how the atoms share the space.", "Our own script averages the atoms' charges, and gives any maximum of the density on a bond between two like atoms of a non-metal or metalloid to those atoms.", "The values leave out spin–orbit coupling.", "The remaining notes are on the crystal's structure and ground state.", "The ground state's moments on uranium are the spins alone, without the orbital moments that spin–orbit coupling brings. The real moments on uranium, and their order, may be quite different, or they may vanish.", "In our tests on UO₂, CeO₂ and CeF₃, the gap in r²SCAN+U was about 1 to 3 eV too narrow (against the measured gaps in Chen and Kaltsoyannis, J. Phys. Chem. C 126, 11426, 2022; Lukens et al., Chemical Science, 2023; and Itoh et al., Journal of Luminescence, 2009).", "With spin–orbit coupling a gap in r²SCAN+U is usually too narrow, so it needn't be nearer the real one than the gap without.", "r²SCAN+U can choose the wrong magnetic order, or give one to a crystal that really has none.", "With a U, an order of the f orbitals can distort a crystal far more than it really does."], "caution": "The crystal's structure or ground state is in some doubt; see the notes after the results.", "structure": {"cell": {"a": 6.865, "b": 7.735, "c": 8.713, "alpha": 101.8, "beta": 97.37, "gamma": 106.8}, "sites": [["La", "1a", 0, 0, 0], ["La", "1a", 0.0009, 0.5015, 0.0011], ["La", "1a", 0.2024, 0.3996, 0.3967], ["La", "1a", 0.3933, 0.8004, 0.801], ["La", "1a", 0.6143, 0.2055, 0.2044], ["La", "1a", 0.8026, 0.6064, 0.6057], ["U", "1a", 0.203, 0.9062, 0.4041], ["U", "1a", 0.403, 0.3049, 0.8032], ["U", "1a", 0.6046, 0.7021, 0.204], ["U", "1a", 0.8024, 0.1016, 0.6017], ["O", "1a", 0.0498, 0.7294, 0.8472], ["O", "1a", 0.062, 0.2278, 0.8209], ["O", "1a", 0.1564, 0.6995, 0.5271], ["O", "1a", 0.1585, 0.159, 0.5475], ["O", "1a", 0.2593, 0.0967, 0.2662], ["O", "1a", 0.2758, 0.6635, 0.2477], ["O", "1a", 0.3559, 0.5473, 0.9469], ["O", "1a", 0.3631, 0.1081, 0.9394], ["O", "1a", 0.4327, 0.0382, 0.6405], ["O", "1a", 0.4434, 0.5017, 0.6641], ["O", "1a", 0.5594, 0.9687, 0.3772], ["O", "1a", 0.5614, 0.5016, 0.3407], ["O", "1a", 0.6365, 0.8987, 0.0659], ["O", "1a", 0.6416, 0.4409, 0.0431], ["O", "1a", 0.7196, 0.3464, 0.7555], ["O", "1a", 0.7425, 0.901, 0.7384], ["O", "1a", 0.8565, 0.3129, 0.4742], ["O", "1a", 0.8684, 0.8509, 0.4533], ["O", "1a", 0.9487, 0.7763, 0.1806], ["O", "1a", 0.9566, 0.273, 0.1547]], "relaxed_in": "r²SCAN+U (U = 1 eV on uranium)", "starting_structure": "a calculated one from the Alexandria database"}, "values": {"mean_charges_e": {"La": 2.17, "U": 2.94, "O": -1.24}, "charges_of_unlike_sites_e": {"U1": 3.0, "U2": 3.0, "U3": 2.87, "U4": 2.87, "O1": -1.37, "O2": -1.22, "O3": -1.21, "O4": -1.18, "O5": -1.2, "O6": -1.23, "O7": -1.2, "O8": -1.22, "O9": -1.17, "O10": -1.23, "O11": -1.21, "O12": -1.27, "O13": -1.26, "O14": -1.23, "O15": -1.22, "O16": -1.27, "O17": -1.27, "O18": -1.22, "O19": -1.22, "O20": -1.37}, "mean_basin_volumes_Å3": {"La": 17.6, "U": 14.5, "O": 13.1}}, "ground_state": {"method": "r²SCAN+U", "program": "our DFT code", "energy_above_hull_meV_per_atom": 0, "magnetic_order": "ferromagnetic", "kind_of_order_is_decided_in_this_method": false}, "notes_on_the_results": {"notes": ["The remaining notes are on the crystal's structure and ground state.", "The crystal's relaxation began in space group P-1 with 30 atoms in the primitive cell, and didn't keep that symmetry.", "The magnetic order is undecided, since the lowest states are too close to rank with confidence."]}, "run_times": {"this_property": ["Our DFT code, r²SCAN+U single point with Bader charges (30 atoms, 120 k-points, spin-polarised): 9.1 min on 16 vCPUs (Intel Xeon)."]}}